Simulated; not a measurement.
{"formula": "CsCrP2Se3S4", "space_group": "C2", "property": "refractive index and optical absorption", "method": {"name": "r²SCAN+rVV10 by independent particles, moved to HSE06's gap, without excitons, local fields, phonons or spin–orbit coupling", "program": "dft", "known_error": "We have no test on magnets, and in our tests on 54 other crystals with direct gaps over 1.2 eV, it missed the refractive index measured below the gap by 3% on average."}, "notes": ["In a magnet one shift for all transitions is crude, and those within an ion's own shell, which colour many such crystals, are missing.", "HSE06 can open a false gap in a magnetic chalcogenide, pnictide or intermetallic compound of V, Cr, Fe, Co or Ni that is really a metal, or make a real gap far too wide: in one of our tests three times the measured one.", "The onsets share the error of HSE06's gap. In our tests on 44 magnetic insulators of 3d metals, HSE06 missed the measured gap, mostly an edge of absorption, by 0.7 eV on average, and was usually too wide.", "The remaining notes are on the crystal's structure and ground state.", "Without a U, the gap in r²SCAN+rVV10 of a compound with moments on an open d shell can be several times too narrow.", "r²SCAN+rVV10 can choose the wrong magnetic order, or give one to a crystal that really has none."], "values": {"refractive_index_at_long_wavelengths": 2.35, "electronic_permittivity": 5.53, "refractive_index_at_589_nm": 2.52, "refractive_index_at_589_nm_by_polarisation": {"along c": 2.35, "along b": 2.53, "perpendicular to the bc plane": 2.67}, "birefringence_at_long_wavelengths": 0.228, "birefringence_at_589_nm": 0.318, "abbe_number": 8.8, "onset_of_direct_absorption_at_1_per_μm_eV": 2.83, "onset_above_band_gap_eV": 0.08, "onset_of_direct_absorption_at_10_per_μm_eV": 3.22, "direct_absorption_at_589_nm_per_μm": 0, "efficiency_of_an_ideal_solar_cell_0.5_μm_thick_by_direct_absorption_percent": 6.4}, "structure": {"cell": {"a": 8.902, "b": 9.66, "c": 6.872, "beta": 96.84}, "sites": [["Cs", "2a", 0, 0, 0], ["Cr", "2b", 0, 0.6115, 0.5], ["P", "4c", 0.2038, 0.2668, 0.5774], ["Se", "2b", 0, 0.1231, 0.5], ["Se", "4c", 0.1535, 0.6381, 0.2134], ["S", "4c", 0.1432, 0.4418, 0.7074], ["S", "4c", 0.1764, 0.783, 0.6541]], "relaxed_in": "r²SCAN+rVV10", "starting_structure": "a calculated one from the Open Quantum Materials Database"}, "ground_state": {"method": "r²SCAN+rVV10", "program": "dft", "energy_above_hull_meV_per_atom": 1, "magnetic_order": "antiferromagnetic"}, "notes_on_the_results": {"notes": ["Every transition is moved up by 0.83 eV, which makes the least direct gap 2.83 eV, as in HSE06. The band gap in HSE06 is 2.74 eV, and without phonons nothing is absorbed between the two.", "The transition across r²SCAN+rVV10's least direct gap is weak: its Kane energy 2|p|²/m is 0.17 eV, as a mean over polarisations. The first transition at that point whose mean Kane energy is 1 eV or more lies 0.78 eV higher.", "Some polarisation reaches 1 per μm at 2.83 eV, and at 3.03 eV all of them do, a spread of 0.20 eV. The first polarisation lies along b and the last at 27° from c, 90° apart.", "Up to 10 eV, the mean ε₂, smoothed by 0.1 eV, has peaks of 5.2 at 3.9 eV, 5.7 at 5.0 eV, 5.6 at 7.7 eV and 5.6 at 9.3 eV.", "Sunlight (AM1.5G) offers 3.6 mA/cm² above the band gap of 2.74 eV, of which a film 500 nm thick on a mirror, with no reflection at its front, absorbs 2.8 by direct transitions. With only the radiative loss of a perfect absorber with that gap, a film's efficiency would be 6.4%."]}, "run_times": {"this_property": ["HSE06 single point with band energies (22 atoms, 16 k-points, bands at 6 k-points, spin-polarised): 61 s on 32 vCPUs (Intel Xeon).", "r²SCAN+rVV10 single point with independent-particle optics (22 atoms, 72 k-points, 220 bands, k·p interpolation between the k-points, spin-polarised): 4.7 min on 16 vCPUs (Intel Xeon).", "r²SCAN+rVV10 single point with independent-particle optics (22 atoms, 72 k-points, 1 k-point for the optics, 50 empty bands, spin-polarised): 3.4 min on 16 vCPUs (Intel Xeon).", "Together these used 2.7 vCPU-hours."]}}